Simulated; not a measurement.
{"formula": "Li2In2GeSe6", "space_group": "Cc", "property": "the band gap in LAK, TASK, mTASK or HLE17, semilocal stand-ins for a hybrid", "method": {"name": "a meta-GGA made for gaps, starting from the crystal as relaxed in r²SCAN+rVV10", "program": "VASP 6.6.1", "settings": {"functional": "mTASK"}, "run_in": "mTASK", "in_general": "Each meta-GGA is self-consistent on the ground state's structure and magnetic order, without spin–orbit coupling. Against measured gaps, our mean signed errors for s–p semiconductors and for insulators over 4.5 eV were: TASK +0.1 and −0.5 eV, mTASK +0.4 and +0.5, LAK −0.2 and −2.4, HLE17 −0.3 and −1.7, and r²SCAN −0.6 and −2.5. All were low for oxides with empty d shells, and TASK averaged −0.7 in oxides and fluorides. VASP gives the levels, and our own scripts find the band edges. Any check in GPAW calls Libxc through a wrapper of our own for LAK and HLE17, and makes some of its PAW files afresh."}, "values": {"band_gap_in_mTASK_in_eV": 2.5, "excess_of_the_least_direct_gap_over_the_band_gap_in_mTASK_in_eV": 0}, "structure": {"cell": {"a": 12.762, "b": 7.449, "c": 12.694, "beta": 110.04}, "sites": [["Li", "4a", 0, 0.1005, 0], ["Li", "4a", 0.211, 0.2947, 0.6676], ["In", "4a", 0.0234, 0.4068, 0.3142], ["In", "4a", 0.3458, 0.0702, 0.0102], ["Ge", "4a", 0.275, 0.2336, 0.2517], ["Se", "4a", 0.0182, 0.2549, 0.4971], ["Se", "4a", 0.1965, 0.2623, 0.0577], ["Se", "4a", 0.2031, 0.9775, 0.3061], ["Se", "4a", 0.2299, 0.4859, 0.3371], ["Se", "4a", 0.3972, 0.2301, 0.6235], ["Se", "4a", 0.4684, 0.2491, 0.3031]], "relaxed_in": "r²SCAN+rVV10", "starting_structure": "a measured one from the Crystallography Open Database"}, "notes_on_the_results": {"notes": ["Band gap in mTASK, by VASP, on the structure that r²SCAN+rVV10 gave: 2.50 eV, direct, at Γ.", "Band gap in r²SCAN+rVV10 itself, by our DFT code in the ground state: 1.63 eV, direct, at Γ."]}, "run_times": {"this_calculation": ["VASP, mTASK ground state and band-edge search (22 atoms, 18 k-points): 31 min on 16 vCPUs (AMD EPYC)."]}}